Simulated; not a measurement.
{"formula": "Nb4AuGeC2", "space_group": "P-6m2", "property": "plasma frequency and Fermi velocity", "method": {"name": "r²SCAN", "program": "The DFT code and BoltzTraP2 26.3.1", "known_error": "In our tests on 28 metals, its plasma frequencies missed the measured ones by 13% in the median and were mostly too high, most of all in the magnets Fe and FeSn, at 1.7 and 2.6 times the measured."}, "notes": ["BoltzTraP2 interpolated the bands from 924 irreducible k-points. The sums over the Fermi surface are at 300 K, without spin–orbit coupling. The plasma frequency is Drude's, unscreened. All electrons are taken to have one mean free path λ, which isn't calculated. Correlations that make electrons heavier are left out."], "structure": {"cell": {"a": 3.222, "c": 13.09}, "sites": [["Nb", "2g", 0, 0, 0.3473], ["Nb", "2h", "1/3", "2/3", 0.1698], ["Au", "1a", 0, 0, 0], ["Ge", "1d", "1/3", "2/3", 0.5], ["C", "2i", "2/3", "1/3", 0.2563]], "relaxed_in": "r²SCAN", "starting_structure": "a calculated one from the Open Quantum Materials Database"}, "values": {"plasma_frequency_eV": 3.66, "rms_fermi_velocity_1e5_m_per_s": 3.37, "resistivity_times_mean_free_path_1e-16_ohm_m2": 14.2, "lowest_plasma_frequency_eV": 2.89, "highest_plasma_frequency_eV": 3.99, "resistivity_times_mean_free_path_along_best_axis_1e-16_ohm_m2": 12.3, "resistivity_times_mean_free_path_along_worst_axis_1e-16_ohm_m2": 20.7}, "ground_state": {"method": "r²SCAN", "program": "dft", "energy_above_hull_meV_per_atom": 55, "magnetic_order": "none"}, "notes_on_the_results": {"notes": ["The plasma frequency is 3.99 eV in the ab plane and 2.89 along c, with a root mean square of 3.66. On their own k-mesh, these sums have 0.66 states per eV and atom at the Fermi level.", "The resistivity times λ is 12.3 × 10⁻¹⁶ Ω m² in the ab plane and 20.7 along c, with a harmonic mean of 14.2."]}, "run_times": {"this_property": ["r²SCAN single point with band energies, 2 runs (8 atoms, 432 k-points): 18 s (bands at 72 k-points) and 24 s (bands at 132 k-points) on 4 vCPUs (AMD EPYC).", "r²SCAN single point with band energies, 5 runs (8 atoms, 432 k-points): from 11 s (bands at 320 k-points) to 25 s (bands at 924 k-points) on 16 vCPUs (AMD EPYC), summing to 76 s.", "BoltzTraP2, band interpolation and Boltzmann transport, 4 runs (8 atoms, 5 bands): from 4 s (132 irreducible k-points) to 10 s (924 irreducible k-points) on 4 vCPUs (Intel Xeon), summing to 25 s.", "Together these used 25 vCPU-minutes."]}}